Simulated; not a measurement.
{"formula": "KMgFe(PO4)2", "space_group": "P2_1/c", "property": "effective masses", "method": {"name": "r²SCAN+U without spin–orbit coupling or phonons, as the bare bands' conductivity masses, averaged over each edge's carriers at 300 K", "program": "The DFT code and BoltzTraP2 26.3.1"}, "notes": ["A carrier's mass is the harmonic mean over directions.", "The distance to the next band is the least at one k-point, among the states within 0.1 eV of the edge.", "The moments are held in their order, which a real crystal may have lost at 300 K. Another order, even of nearly the same energy, can halve or double a heavy mass.", "Values are capped at 50 mₑ. A heavier mass is only rough, and the interpolation's noise can make it far too light.", "These masses can depend strongly on the U, and with the same U two codes differed by a quarter in one of our tests. Real carriers in such a crystal may hop as small polarons, which are left out.", "Coordinates of k are in the reciprocal axes of the conventional cell.", "The remaining notes are on the crystal's structure and ground state.", "In our tests on oxides, the gap in r²SCAN with a U missed measured ones by 0.5 eV on average, and was about as often too wide as too narrow.", "r²SCAN+U can choose the wrong magnetic order, or give one to a crystal that really has none."], "caution": "Some of these results are doubtful; see the notes after them.", "values": {"electron_mass_mₑ": "over 50", "electron_masses_by_direction_mₑ": {"along a": "over 50", "along b": "over 50", "normal to the ab plane": "over 50"}, "electron_density_of_states_mass_mₑ": 33, "effective_density_of_conduction_states_at_300_K_per_cm3": 4.7e+21, "conduction_bottom_at": "near k = (0.26, 0, 0.05)", "distance_to_the_next_conduction_band_of_its_spin_eV": 0.0, "hole_mass_mₑ": 15, "hole_masses_by_direction_mₑ": {"along b": 7.8, "at 2° from c": 17, "at 2° from the normal to the bc plane": "over 50"}, "hole_density_of_states_mass_mₑ": 14, "effective_density_of_valence_states_at_300_K_per_cm3": 1.4e+21, "valence_top_at": "near k = (0.52, 0, −0.24)", "distance_to_the_next_valence_band_of_its_spin_eV": 0.0}, "structure": {"cell": {"a": 5.177, "b": 14.526, "c": 9.21, "beta": 104.98}, "sites": [["K", "4e", 0.1717, 0.1784, 0.321], ["Mg", "4e", 0.2414, 0.0487, 0.9667], ["Fe", "4e", 0.2277, 0.6283, 0.8837], ["P", "4e", 0.2566, 0.6728, 0.5371], ["P", "4e", 0.3086, 0.007, 0.6808], ["O", "4e", 0.0597, 0.0491, 0.7243], ["O", "4e", 0.0879, 0.5869, 0.4716], ["O", "4e", 0.1143, 0.7438, 0.9452], ["O", "4e", 0.2272, 0.581, 0.0898], ["O", "4e", 0.2376, 0.6896, 0.6987], ["O", "4e", 0.4166, 0.0781, 0.5875], ["O", "4e", 0.454, 0.166, 0.9701], ["O", "4e", 0.499, 0.0118, 0.1661]], "relaxed_in": "r²SCAN+U (U = 2.5 eV on Fe)", "starting_structure": "a calculated one from the Materials Project"}, "ground_state": {"method": "r²SCAN+U", "program": "dft", "energy_above_hull_meV_per_atom": 0, "magnetic_order": "antiferromagnetic"}, "notes_on_the_results": {"notes": ["The conduction band comes within 0.02 eV of its bottom at a point near k = (0.29, 0, −0.3) too.", "Electrons, whose edge lies at a point near k = (0.26, 0, 0.05): 110 mₑ along a, 1700 along b and 7300 normal to the ab plane, with a harmonic mean of 300. Their band comes within 0.02 eV of that edge at a point near k = (0.29, 0, −0.3), where the gap counts as direct. Their density-of-states mass, with all bands and valleys, is 32.9 mₑ. At the edge's own wavevector, the next band of its spin lies 0.01 eV higher. Among the states within 0.1 eV of the edge, that vertical distance falls to zero.", "The valence band comes within 0.02 eV of its top at a point near k = (0.29, 0, −0.3) too.", "Holes, whose edge lies at a point near k = (0.52, 0, −0.24): 7.76 mₑ along b, 17.1 at 2° from c and 77 at 2° from the normal to the bc plane, with a harmonic mean of 15.0. Their band comes within 0.02 eV of that edge at a point near k = (0.29, 0, −0.3), where the gap counts as direct. Their density-of-states mass, with all bands and valleys, is 14.3 mₑ. At the edge's own wavevector, the next band of its spin lies 0.09 eV lower. Among the states within 0.1 eV of the edge, that vertical distance falls to zero.", "The interpolation failed our checks on a uniform k-mesh of 108 points, so these masses are from one of 240, with any finer points near the band edges."], "on_the_method": {"known_error": "We have no test on magnets or on bands as narrow as its electrons' and holes', whose masses depend strongly on the functional and the U, and whose real carriers often hop as small polarons."}}, "run_times": {"this_property": ["r²SCAN+U single point with band energies, 19 runs (52 atoms, 56 k-points, spin-polarised): from 49 s (bands at 2 k-points) to 9.1 min (bands at 254 k-points) on 16 vCPUs (AMD EPYC), summing to 84 min.", "BoltzTraP2, band interpolation and Boltzmann transport, 2 runs (52 atoms, 32 bands): 10 s (191 irreducible k-points) and 15 s (1,214 irreducible k-points) on 4 vCPUs (AMD EPYC).", "Together these used 22 vCPU-hours."]}}